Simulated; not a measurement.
{"formula": "Mn2SnCl6", "space_group": "P-31m", "property": "electric field gradients and quadrupole couplings", "method": {"name": "r²SCAN+U+rVV10 (U = 1.7 eV on Mn)", "program": "dft", "known_error": "In our tests on 74 crystals, none a known magnet or with a U, 83 quadrupole couplings lay typically 10% from the measured ones, but small ones can be far off, and in four salts with nearly degenerate d orbitals Fe's Mössbauer splittings were mostly 1.6 to 3 times too large."}, "notes": ["The gradients are for atoms at rest. Vzz is the tensor's principal value of largest size. A coupling is the size of eQVzz/h, for the isotope's tabulated quadrupole moment Q (Stone, IAEA, INDC(NDS)-0833, 2021).", "Spin–orbit coupling is left out, which can move the gradients at and beside Sn. In our tests it moved some heavy elements' by next to nothing, and Bi's in Bi₂Se₃ by over half.", "The gradients are those of the magnetic state, whose order, uneven filling of the orbitals or slight distortion can give a site a gradient or an asymmetry that the structure's symmetry forbids. Where it makes a site's atoms differ, the largest is given. An NQR line leaves out the hyperfine field of that order, which would split it.", "The remaining notes are on the crystal's structure and ground state.", "In our tests on five chlorides and bromides, the gap in r²SCAN with a U was up to 1.5 eV too narrow.", "With spin–orbit coupling a gap in r²SCAN+U+rVV10 is usually too narrow, so it needn't be nearer the real one than the gap without.", "r²SCAN+U+rVV10 can choose the wrong magnetic order, or give one to a crystal that really has none."], "structure": {"cell": {"a": 6.511, "c": 6.088}, "sites": [["Mn", "2c", "1/3", "2/3", 0], ["Sn", "1b", 0, 0, 0.5], ["Cl", "6k", 0.3598, 0, 0.2351]], "relaxed_in": "r²SCAN+U+rVV10 (U = 1.7 eV on Mn)", "starting_structure": "a calculated one from the Alexandria database"}, "values": {"sites": {"Mn": {"Vzz_1e21_V_per_m2": 0.22, "asymmetry": 0.0, "isotope": "55Mn", "quadrupole_coupling_size_MHz": 1.72, "highest_NQR_line_MHz": 0.515}, "Sn": {"Vzz_1e21_V_per_m2": -0.34, "asymmetry": 0.0}, "Cl": {"Vzz_1e21_V_per_m2": -8.41, "asymmetry": 0.61, "Vzz_axis": "at 81° to its shortest bond (to Mn)", "isotope": "35Cl", "quadrupole_coupling_size_MHz": 16.6, "highest_NQR_line_MHz": 8.8}}}, "ground_state": {"method": "r²SCAN+U+rVV10", "program": "dft", "energy_above_hull_meV_per_atom": 22, "magnetic_order": "antiferromagnetic"}, "notes_on_the_results": {"notes": ["By Löwdin's projections, Cl's p orbital along the axis of Vzz holds 1.95 electrons, and the two across it 1.82 each on average. These counts move charge from anions to cations, so they compare only between sites with like neighbours, and to about 0.03 electron. In our tests an imbalance of under 0.2 electron followed the gradient poorly."]}, "run_times": {"this_property": ["r²SCAN+U+rVV10 single point with electric field gradients (18 atoms, 108 k-points, spin-polarised): 30 s on 16 vCPUs (Intel Xeon).", "r²SCAN+U+rVV10 single point (18 atoms, 108 k-points, spin-polarised): 28 s on 16 vCPUs (Intel Xeon).", "Together these used 15 vCPU-minutes."]}}